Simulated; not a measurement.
{"formula": "RbCd(NO2)3", "space_group": "R3", "property": "dielectric response", "method": {"name": "r²SCAN perturbation theory, at 0 K", "program": "dft", "known_error": "In our tests against measurements, in r²SCAN, electronic permittivities of main-group and closed-shell compounds were typically 4% too high (65 crystals), and static ones under 20 were 4% off (85, mostly measured at room temperature)."}, "notes": ["The indices and the reflectance, at normal incidence, hold well below the gap and above the vibrations, and the polarisability is by Clausius and Mossotti's relation. A single permittivity is a mean over directions, and the single index and the reflectance follow from the mean electronic permittivity. The principal indices are listed lowest first, and the birefringence is their spread.", "Tensors have x along a and y in the plane of a and b, and a Born tensor is that of the atom at its site's listed position, with a row for each direction of the field. An element's sites are numbered in the structure's order.", "The listed frequencies are harmonic, at Γ and transverse, with each degenerate set given once. Stability away from Γ wasn't calculated.", "The static permittivity is for a cell that keeps its shape, so it leaves out any part from a piezoelectric strain.", "The remaining notes are on the crystal's structure and ground state.", "The gap in r²SCAN is typically 20 to 30% too narrow, by our tests."], "caution": "The crystal's structure or ground state is in some doubt; see the notes after the results.", "values": {"static_permittivity": 6.22, "electronic_permittivity": 2.76, "ionic_permittivity": 3.45, "refractive_index": 1.66, "principal_refractive_indices": [1.66, 1.663, 1.663], "birefringence": 0.003, "reflectance_below_the_gap": 0.062, "electronic_polarisability_Å3_per_formula_unit": 13.6, "static_permittivity_tensor": [[6.41, 0, 0], [0, 6.41, 0], [0, 0, 5.83]], "electronic_permittivity_tensor": [[2.77, 0, 0], [0, 2.77, 0], [0, 0, 2.76]], "born_charges_e": [{"site": "Rb", "mean": 1.31, "tensor": [[1.3, 0, 0], [0, 1.3, 0], [0, 0, 1.33]]}, {"site": "Cd", "mean": 2.32, "tensor": [[2.34, 0.03, 0], [-0.03, 2.34, 0], [0, 0, 2.29]]}, {"site": "N", "mean": 0.86, "tensor": [[1.16, 0.83, 0.92], [0.71, 0.65, 0.72], [1.04, 0.43, 0.76]]}, {"site": "O1", "mean": -1.05, "tensor": [[-1.05, -0.92, -0.15], [-0.27, -1.38, 0.11], [-0.53, -0.44, -0.71]]}, {"site": "O2", "mean": -1.02, "tensor": [[-0.67, 0.21, 0.02], [-0.31, -1.13, 0.92], [0.59, 0.33, -1.25]]}], "infrared_active_frequencies_cm-1": [66, 73, 91, 96, 119, 136, 137, 144, 161, 172, 232, 255, 398, 403, 859, 861, 1297, 1312, 1381, 1382], "permittivity_that_each_adds": [0.39, 0.26, 0.65, 0.06, 0.47, 0.35, 0.47, 0.06, 0.05, 0.21, 0.22, 0.07, 0.0, 0.02, 0.0, 0.0, 0.1, 0.03, 0.02, 0.02], "other_optical_frequencies_cm-1": [], "highest_polar_longitudinal_frequency_cm-1": 1397}, "structure": {"cell": {"a": 7.627, "c": 9.189}, "sites": [["Rb", "3a", 0, 0, 0], ["Cd", "3a", 0, 0, 0.4649], ["N", "9b", 0.1719, 0.3877, 0.3082], ["O", "9b", 0.0032, 0.2339, 0.2833], ["O", "9b", 0.1091, 0.7329, 0.4137]], "relaxed_in": "r²SCAN", "starting_structure": "a measured one from the Crystallography Open Database"}, "ground_state": {"method": "r²SCAN", "program": "dft", "energy_above_hull_meV_per_atom": 98, "magnetic_order": "none"}, "notes_on_the_results": {"notes": ["Of the 3.45 that the ions add to the mean permittivity, 0.65 comes from the vibration at 91 cm⁻¹ (kinetic energy 70% O and 16% N), 0.47 from that at 137 cm⁻¹ (51% O, 28% Cd and 19% N) and 0.47 from that at 119 cm⁻¹ (79% O and 11% Cd). The lowest vibration that adds 0.1 or more is at 66 cm⁻¹ (62% Rb, 23% Cd and 13% O), and adds 0.39. The polar vibrations' mean frequency, weighted by what each adds and taken over inverse squares, is 104 cm⁻¹.", "The lowest optical vibration's kinetic energy is 62% Rb, 23% Cd and 13% O, and the highest one's 55% N and 45% O.", "The remaining notes are on the crystal's structure and ground state.", "Learned potentials relaxed some other structures of this formula and put them higher, and DFT didn't calculate them, so one may still be lower."]}, "run_times": {"this_property": ["r²SCAN DFPT Γ-point phonons, permittivity and Born charges with their ground state (11 atoms, 108 k-points, further k-points of its own for the field's response): 21 s on 16 vCPUs (Intel Xeon)."]}}